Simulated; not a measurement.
{"formula": "PaRuP", "space_group": "P-6m2", "property": "Bader charges", "method": {"name": "r²SCAN, with Bader's analysis of the density", "program": "our DFT code", "known_error": "In our tests on over 100 crystals, our DFT code's and VASP's mean charges of an element differed by 0.01 e in the median, and by about 0.3 e at most, in perchlorates, where our DFT code's match a calculation with all the electrons."}, "notes": ["A Bader charge is not an oxidation state: in a salt it's usually smaller, and in an alloy it also counts how the atoms share the space.", "Our own script averages the atoms' charges, and gives any maximum of the density on a bond between two like atoms of a non-metal or metalloid to those atoms.", "Electrons between the atoms, as in an electride, count as an atom's unless the density has a maximum there.", "The values leave out spin–orbit coupling.", "The remaining notes are on the crystal's structure and ground state.", "Few compounds of Pa have been made, so a missing competing phase is likelier than usual.", "DFT can miss strong correlation in the 5f bands of protactinium, so the real states at the Fermi level may be quite different."], "structure": {"cell": {"a": 4.161, "c": 3.595}, "sites": [["Pa", "1a", 0, 0, 0], ["Ru", "1d", "1/3", "2/3", 0.5], ["P", "1f", "2/3", "1/3", 0.5]], "relaxed_in": "r²SCAN", "starting_structure": "a calculated one from the Alexandria database"}, "values": {"mean_charges_e": {"Pa": 1.73, "Ru": -0.73, "P": -0.99}, "mean_basin_volumes_Å3": {"Pa": 19.0, "Ru": 17.8, "P": 17.0}}, "ground_state": {"method": "r²SCAN", "program": "our DFT code", "energy_above_hull_meV_per_atom": 11, "magnetic_order": "none"}, "run_times": {"this_property": ["Our DFT code, r²SCAN single point with Bader charges (3 atoms, 4,608 k-points): 42 s on 4 vCPUs (Intel Xeon)."]}}